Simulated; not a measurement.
{"formula": "NaI", "space_group": "Fm-3m", "property": "sound speeds, the Debye temperature, and rough estimates of the thermal conductivity", "method": {"name": "Christoffel's equation for sound, starting from the crystal as relaxed in r²SCAN", "program": "dft", "run_in": "r²SCAN", "by_quantity": ["Debye temperature, longitudinal speed of sound, transverse speed of sound: r²SCAN, from the elastic constants"], "in_general": "The elastic constants, from strained cells in the ground state's own method, give the speeds and the Debye temperature. Cahill's model gives the conductivity of a glass, and Slack's formula a rough one for the crystal, with no scattering calculated and the anharmonicity guessed from Poisson's ratio. In our test on 51 measured crystals, with r²SCAN's elastic constants, Slack's was typically off by a factor of 2.6, either way. The ground state's own program gives the stresses. Our own scripts fit the elastic constants to them, and apply the published formulas."}, "values": {"longitudinal_sound_speed_of_a_polycrystal_in_km/s": 2.88, "shear_sound_speed_of_a_polycrystal_in_km/s": 1.65, "Debye_mean_of_the_sound_speeds_in_km/s": 1.82, "highest_sound_speed_in_any_direction_in_km/s": 3.11, "lowest_sound_speed_in_any_direction_in_km/s": 1.48, "acoustic_impedance_of_a_polycrystal_in_MRayl": 10.6, "Debye_temperature_from_the_elastic_constants_in_K": 168, "least_lattice_thermal_conductivity_at_300_K_by_Cahill's_model_in_W/(m_K)": 0.32, "lattice_thermal_conductivity_at_300_K_by_Slack's_formula_in_W/(m_K)": 3.3}, "structure": {"cell": {"a": 6.461}, "sites": [["Na", "4a", 0, 0, 0], ["I", "4b", 0.5, 0.5, 0.5]], "relaxed_in": "r²SCAN", "starting_structure": "a measured one from the Crystallography Open Database"}, "notes_on_the_results": {"notes": ["Sound, from the elastic constants by the DFT code's r²SCAN: in a polycrystal 2.88 km/s lengthwise and 1.65 in shear, from a bulk modulus of 17.2 GPa, a shear modulus of 10.1 GPa and a density of 3.69 g/cm³. Its acoustic impedance is 10.6 MRayl.", "The three waves' speeds in km/s are 3.11, 1.48 and 1.48 along a. Over all directions they range from 1.48 to 3.11.", "Debye temperature: 168 K, from a mean speed of 1.82 km/s, which is over the single crystal's directions and weights the slowest waves most.", "Cahill's model gives 0.32 W/(m K) at 300 K for the conductivity that its lattice would have as a glass, which is roughly the least that it could have.", "Slack's formula gives 3.3 W/(m K) at 300 K, for 2 atoms in the primitive cell and a Grüneisen parameter of 1.52, which is only guessed from Poisson's ratio, 0.25. No scattering of phonons was calculated."]}, "run_times": {"this_calculation": ["r²SCAN relaxation in a fixed cell for the elastic constants, 2 runs (2 atoms, 7×7×7 k-mesh, 1 step): 5 to 9 s each on 4 vCPUs (Intel Xeon)."]}}